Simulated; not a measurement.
{"material": "amorphous Si₁₂Ge₇Se₆₈S₁₃", "family": "selector and phase-change alloys", "design": {"base": "Se", "second": "Ge", "second_percent": 7, "third": "S", "third_percent": 13, "fourth": "Si", "fourth_percent": 12}, "nominal_atomic_percent": {"Ge": 7.0, "S": 13.0, "Se": 68.0, "Si": 12.0}, "method": "One cell of this glass, which learned potentials quenched from the melt and DFT then relaxed. One cell's values scatter about the glass's. The melts were cooled under a load, which was chosen to bring six trial glasses near their measured densities. So fast a quench leaves more disorder than a real glass has, and the composition may really crystallise or unmix. VASP then calculated the cells in r²SCAN+rVV10 at one k-point, without spin. A cell counts as relaxed if no force is over 0.15 eV/Å. A learned potential proposes how the ions follow a strain or a field, and directions in which it slides are pinned. That can leave one cell's modulus a fifth too high. The moduli are Voigt's averages, an upper bound. Neighbours are counted within 0.4 Å of the sum of their covalent radii but not across four-membered rings, and their means are over the atoms. The mean bond length averages each kind of bond's median. The formation energy is from the elements' crystals and molecules, whose runs had their own cutoff and k-meshes, with no correction. The electrons' responses are plain r²SCAN's. The spectrum is of independent electrons on a finer mesh, with the empty bands raised by HSE06's shift. Tauc's line is fitted where α is 100,000 to 400,000 per cm. The index is at 1550 nm, from that spectrum alone. The index leaves out the defects' absorption, below the Tauc gap or under 0.25 eV in r²SCAN. A nearly gapless cell's index can be a fifth from the others'.", "check_against_measurements": {"summary": "Against measurements on chalcogenide films and glasses, this method's mean error, and its root-mean-square error in a change, were: density 3% low and 4% (32 cases, and 1 with no value); Young's modulus 14% low and 20% (32 cases); index 7% high and 11% (18 cases); dielectric constant κ 4% high and 24% (8 cases, and 2 with no value); Tauc gap 22% low and 29% (27 cases). Over amorphous materials of all sorts, they were 1% high and 2% for 50 bond lengths, and 1% high and 13% for 53 coordination numbers. Between like materials the Tauc gap did no better than predicting no change. There were too few cases to judge dielectric constant κ. No formation energy or thermal conductivity was compared.", "properties": {"density": {"bar": "met", "least_change_taken_as_resolved": "10%"}, "Young's modulus": {"bar": "missed, with an error in a change of 20%, against a bar of 13% and 44% for predicting no change", "least_change_taken_as_resolved": "22%"}, "refractive index": {"bar": "missed, with an error in a change of 11%, against a bar of 3.5% and 22% for predicting no change", "least_change_taken_as_resolved": "13%"}, "mean bond length": {"bar": "missed, with an error in a change of 2.7% among films, against a bar of 2% and 22% for predicting no change", "least_change_taken_as_resolved": "4%"}, "mean coordination number": {"bar": "missed, with an error in a change of 13% (15% among films), against a bar of 10% and 69% for predicting no change", "least_change_taken_as_resolved": "17%"}}, "failed": {"Tauc gap, between like materials": "an error in a change of 29%, against a bar of 9% and 24% for predicting no change"}}, "atoms_in_the_cell": {"Ge": 7, "S": 13, "Se": 68, "Si": 12}, "density_g_per_cm3": 3.682, "mean_coordination": 2.38, "mean_bond_length_angstrom": 2.305, "formation_energy_ev_per_atom": -0.188, "static_dielectric_constant": 6.56, "refractive_index": 2.323, "tauc_gap_ev": 1.581, "electronic_dielectric_constant": 5.435, "hse06_gap_between_levels_at_gamma_ev": 1.923, "failures": ["It gave no elastic constants. They came out unstable, which this method's noise can cause."], "structure_from_the_learned_potential": {"cubic_cell_side_angstrom": 14.359, "positions_angstrom": {"Ge": [[0.43, 4.364, 1.483], [12.348, 12.79, 13.363], [10.975, 0.258, 7.325], [4.297, 4.149, 8.416], [9.225, 7.177, 10.266], [5.278, 1.341, 6.546], [9.409, 10.434, 3.875]], "S": [[8.483, 8.981, 9.152], [5.951, 11.175, 8.874], [2.794, 1.721, 12.735], [11.23, 3.903, 11.337], [9.955, 0.093, 11.259], [6.553, 0.967, 8.355], [3.579, 13.352, 10.432], [7.542, 6.848, 2.074], [3.492, 2.266, 9.361], [1.366, 12.4, 3.133], [14.245, 9.892, 1.401], [12.008, 1.352, 9.004], [0.788, 14.04, 8.713]], "Se": [[4.333, 11.182, 0.869], [9.438, 4.9, 5.057], [9.243, 3.539, 10.452], [6.789, 12.471, 11.935], [5.364, 7.851, 7.71], [6.856, 3.261, 2.99], [4.291, 4.966, 11.735], [7.993, 11.779, 1.283], [3.855, 10.051, 11.583], [6.682, 0.181, 5.034], [5.912, 4.885, 9.998], [8.52, 3.51, 1.361], [10.282, 9.06, 2.131], [12.087, 12.11, 9.401], [2.327, 4.789, 0.138], [13.628, 6.839, 13.51], [3.084, 0.568, 6.313], [2.14, 8.041, 6.355], [1.139, 8.179, 12.871], [2.467, 5.646, 8.576], [5.778, 8.668, 11.524], [8.193, 6.807, 12.399], [8.672, 1.464, 0.271], [4.142, 0.044, 2.108], [11.542, 7.614, 10.677], [12.14, 8.106, 8.463], [4.237, 7.498, 0.756], [12.589, 10.524, 12.631], [5.746, 9.38, 0.812], [0.2, 10.748, 7.203], [14.088, 5.708, 6.251], [3.503, 12.652, 6.775], [13.483, 0.021, 12.018], [5.123, 6.808, 4.4], [10.938, 4.527, 13.426], [11.2, 5.419, 3.496], [1.789, 0.168, 2.785], [1.444, 12.051, 13.671], [13.627, 6.466, 1.46], [9.218, 12.664, 3.084], [10.262, 6.809, 13.502], [12.8, 13.238, 1.277], [8.997, 5.263, 8.85], [9.997, 13.102, 13.045], [4.998, 4.065, 1.784], [5.066, 3.701, 6.224], [4.016, 9.462, 6.574], [9.704, 10.507, 0.296], [12.04, 6.036, 7.322], [12.819, 10.787, 4.67], [9.236, 13.058, 7.756], [0.928, 4.178, 7.532], [12.752, 13.748, 6.03], [6.88, 1.587, 13.056], [7.182, 9.844, 4.537], [1.513, 10.565, 9.236], [1.186, 3.722, 3.632], [8.877, 7.095, 5.541], [10.834, 10.257, 5.767], [9.65, 1.873, 6.269], [0.739, 3.913, 11.237], [1.456, 8.534, 4.122], [13.919, 2.517, 0.252], [13.529, 8.48, 4.419], [13.615, 2.476, 4.29], [4.902, 12.407, 2.913], [11.84, 3.268, 2.96], [5.71, 13.975, 13.426]], "Si": [[5.464, 6.262, 2.212], [8.001, 0.394, 6.883], [1.281, 3.127, 13.289], [0.213, 10.108, 13.655], [13.677, 12.723, 7.885], [2.917, 3.189, 11.161], [6.358, 9.129, 9.357], [2.378, 12.606, 8.803], [0.334, 11.973, 1.328], [7.218, 7.605, 4.059], [5.014, 11.813, 10.699], [11.881, 14.155, 10.426]]}}, "structure_relaxed_by_dft": {"cubic_cell_side_angstrom": 14.408, "positions_angstrom": {"Ge": [[0.416, 4.415, 1.494], [12.378, 12.832, 13.393], [11.067, 0.313, 7.353], [4.334, 4.195, 8.441], [9.222, 7.187, 10.287], [5.343, 1.385, 6.583], [9.432, 10.488, 3.9]], "S": [[8.548, 9.025, 9.17], [6.03, 11.256, 8.919], [2.832, 1.802, 12.797], [11.291, 3.922, 11.471], [10.021, 0.11, 11.294], [6.645, 1.029, 8.388], [3.621, 13.398, 10.445], [7.583, 6.814, 2.101], [3.553, 2.29, 9.398], [1.298, 12.373, 3.186], [14.124, 9.921, 1.428], [12.094, 1.384, 9.06], [0.817, 14.098, 8.749]], "Se": [[4.355, 11.196, 0.929], [9.416, 4.911, 5.053], [9.33, 3.569, 10.524], [6.719, 12.411, 12.142], [5.435, 7.93, 7.714], [6.768, 3.11, 2.923], [4.368, 5.016, 11.745], [8.024, 11.818, 1.245], [3.852, 10.02, 11.517], [6.757, 0.228, 5.066], [5.988, 4.91, 10.007], [8.511, 3.425, 1.385], [10.299, 9.096, 2.169], [12.136, 12.174, 9.409], [2.289, 4.92, 0.156], [13.597, 6.831, 13.577], [3.146, 0.603, 6.355], [2.201, 8.091, 6.331], [1.073, 8.162, 13.001], [2.477, 5.666, 8.638], [5.867, 8.771, 11.559], [8.174, 6.813, 12.41], [8.737, 1.428, 0.209], [4.116, 14.397, 2.294], [11.555, 7.58, 10.699], [12.063, 8.074, 8.453], [4.312, 7.51, 0.71], [12.611, 10.565, 12.634], [5.771, 9.408, 0.729], [0.21, 10.809, 7.193], [14.137, 5.683, 6.279], [3.5, 12.72, 6.762], [13.546, 14.404, 12.058], [5.15, 6.825, 4.406], [10.829, 4.559, 13.534], [11.121, 5.36, 3.419], [1.72, 0.098, 2.929], [1.43, 12.001, 13.778], [13.583, 6.468, 1.49], [9.231, 12.709, 3.055], [10.257, 6.843, 13.52], [12.847, 13.328, 1.255], [9.084, 5.242, 8.872], [10.024, 13.09, 13.012], [4.977, 4.076, 1.728], [5.109, 3.745, 6.242], [4.078, 9.533, 6.553], [9.74, 10.512, 0.31], [12.083, 5.984, 7.337], [12.86, 10.854, 4.695], [9.325, 13.173, 7.787], [0.936, 4.187, 7.613], [12.843, 13.846, 6.059], [6.979, 1.536, 13.009], [7.191, 9.882, 4.48], [1.564, 10.605, 9.199], [1.151, 3.767, 3.653], [8.918, 7.125, 5.548], [10.882, 10.355, 5.8], [9.749, 1.925, 6.281], [0.824, 4.017, 11.27], [1.433, 8.513, 4.111], [13.99, 2.583, 0.218], [13.574, 8.527, 4.519], [13.645, 2.49, 4.293], [4.867, 12.387, 3.037], [11.857, 3.211, 2.94], [5.723, 14.061, 13.537]], "Si": [[5.504, 6.257, 2.22], [8.081, 0.457, 6.912], [1.325, 3.221, 13.33], [0.128, 10.104, 13.748], [13.753, 12.785, 7.909], [2.989, 3.235, 11.195], [6.424, 9.204, 9.365], [2.418, 12.669, 8.812], [0.273, 11.978, 1.36], [7.251, 7.622, 4.062], [5.023, 11.827, 10.736], [11.943, 14.214, 10.459]]}}, "run_times": ["melt and quench on a learned NEP in LAMMPS, and an anneal on PET-MAD-S 1.6, 6 runs (100 atoms): 1,399 to 1,495 s each on 4 vCPUs (AMD EPYC).", "r²SCAN+rVV10 relaxation in VASP, 6 runs (100 atoms): 438 to 1,115 s each on 16 vCPUs (AMD EPYC, Intel Xeon).", "r²SCAN response to a field in VASP, 4 runs (100 atoms): 1,103 to 2,213 s each on 16 vCPUs (AMD EPYC, Intel Xeon).", "r²SCAN+rVV10 force constants in VASP, 4 runs (100 atoms): 539 to 843 s each on 16 vCPUs (AMD EPYC, Intel Xeon).", "r²SCAN+rVV10 elastic constants in VASP, with no result: 1,137 s on 16 vCPUs (AMD EPYC).", "HSE06 levels in VASP, 4 runs (100 atoms): 191 to 354 s each on 16 vCPUs (AMD EPYC, Intel Xeon).", "r²SCAN optical spectrum in VASP, 4 runs (100 atoms): 413 to 1,045 s each on 16 vCPUs (AMD EPYC, Intel Xeon).", "r²SCAN+rVV10 elastic constants in VASP, 5 runs (100 atoms): 1,081 to 2,140 s each on 16 vCPUs (AMD EPYC, Intel Xeon)."]}